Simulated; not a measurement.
{"formula": "ScZrAu", "space_group": "Cmcm", "property": "electric field gradients and quadrupole couplings", "method": {"name": "r²SCAN", "program": "dft", "known_error": "These runs use the DFT code's usual PAW data, as the ground state did."}, "notes": ["The gradients are for atoms at rest. Vzz is the tensor's principal value of largest size. A coupling is the size of eQVzz/h, for the isotope's tabulated quadrupole moment Q (Stone, IAEA, INDC(NDS)-0833, 2021).", "Spin–orbit coupling is left out, which can move the gradients at and beside Au. In our tests it moved some heavy elements' by next to nothing, and Bi's in Bi₂Se₃ by over half.", "The gradients are those of the magnetic state, whose order, uneven filling of the orbitals or slight distortion can give a site a gradient or an asymmetry that the structure's symmetry forbids. Where it makes a site's atoms differ, the largest is given. An NQR line leaves out the hyperfine field of that order, which would split it."], "caution": "Some of these results are doubtful; see the notes after them.", "values": {"sites": {"Sc": {"Vzz_1e21_V_per_m2": -0.88, "asymmetry": 0.42, "isotope": "45Sc", "quadrupole_coupling_size_MHz": 4.7, "highest_NQR_line_MHz": 0.989}, "Zr": {"Vzz_1e21_V_per_m2": 9.76, "asymmetry": 0.1, "isotope": "91Zr", "quadrupole_coupling_size_MHz": 41.5, "highest_NQR_line_MHz": 12.4}, "Au": {"Vzz_1e21_V_per_m2": 10.3, "asymmetry": 0.01, "Vzz_axis": "along a", "isotope": "197Au", "quadrupole_coupling_size_MHz": 137, "highest_NQR_line_MHz": 68.4}}}, "structure": {"cell": {"a": 3.433, "b": 15.327, "c": 4.756}, "sites": [["Sc", "4c", 0, 0.0783, 0.25], ["Zr", "4c", 0, 0.7641, 0.25], ["Au", "4c", 0, 0.414, 0.25]], "relaxed_in": "r²SCAN", "starting_structure": "a calculated one from the Alexandria database"}, "ground_state": {"method": "r²SCAN", "program": "dft", "energy_above_hull_meV_per_atom": 97, "magnetic_order": "antiferromagnetic", "kind_of_order_is_decided_in_this_method": false}, "notes_on_the_results": {"notes": ["By Löwdin's projections in the DFT code, Au's d orbitals hold 9.57 electrons, and dxy + dx²−y² − (dxz + dyz)/2 − dz² is 0.00, with z along the axis of Vzz. These counts move charge from anions to cations, so they compare only between sites with like neighbours, and to about 0.03 electron. A positive imbalance makes Vzz more positive, but uneven p orbitals, which aren't counted, often outweigh it.", "The gradient at Au is less sure than the known error says. Those of linear gold(I) were 11 to 38% too small, and those of square-planar gold(III) up to 1.9 mm/s off, most of all where the measured one is near zero.", "At Sc and Zr, a coarser mesh of k-points may change the gradient by up to a quarter, or by 0.04 × 10²¹ V/m² where it is small.", "The remaining notes are on the crystal's structure and ground state.", "The magnetic order is undecided, since the lowest states are too close to rank with confidence. DFT often gives a metal weak moments that the real one lacks, so this one's may not be real."]}, "run_times": {"this_property": ["r²SCAN single point with electric field gradients (12 atoms, 756 k-points, spin-polarised): 62 s on 16 vCPUs (Intel Xeon).", "r²SCAN single point with electric field gradients on a coarser k-mesh as a check (12 atoms, 378 k-points, spin-polarised): 1.7 min on 4 vCPUs (Intel Xeon).", "r²SCAN single point (12 atoms, 432 k-points, spin-polarised): 1.9 min on 16 vCPUs (Intel Xeon).", "Together these used 54 vCPU-minutes."]}}